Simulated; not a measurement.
{"formula": "FrRb2As", "space_group": "Cmcm", "property": "band gap", "method": {"name": "HSE06, without phonons or spin–orbit coupling, but for the values that name the coupling", "program": "dft", "known_error": "In our tests HSE06 closed several narrow gaps, of up to 0.3 eV, and an optical one of 0.75 eV. A zero can also be false where the real crystal has a lower symmetry."}, "notes": ["The remaining notes are on the crystal's structure and ground state.", "Nearly all the compounds of Fr from which the hull is built are copies of like elements' compounds, so a missing competing phase is likelier than usual."], "caution": "The crystal's structure or ground state is in some doubt; see the notes after the results.", "values": {"band_gap_eV": 0.0, "band_gap_with_spin_orbit_eV": 0.0}, "structure": {"cell": {"a": 5.718, "b": 12.837, "c": 10.392}, "sites": [["Fr", "4c", 0, 0.0593, 0.25], ["Rb", "8f", 0, 0.3375, 0.0673], ["As", "4c", 0, 0.7571, 0.25]], "relaxed_in": "r²SCAN+rVV10", "starting_structure": "a guess, made by putting other elements into another crystal's structure, with its cell estimated from like compounds, by learned potentials and a fit to DFT's volumes"}, "ground_state": {"method": "r²SCAN+rVV10", "program": "dft", "energy_above_hull_meV_per_atom": 34, "band_gap_eV": 0.0, "band_gap_with_spin_orbit_eV": 0.0, "magnetic_order": "none"}, "notes_on_the_results": {"notes": ["The valence and conduction bands overlap, by at least 0.15 eV.", "When HSE06 is made self-consistent with spin–orbit coupling, any gap is still under 0.05 eV.", "The remaining notes are on the crystal's structure and ground state.", "The crystal's relaxation moved far from the starting structure.", "Spin–orbit coupling takes the ground state's density of states at the Fermi level from 0.12 to 0.10 per eV per atom."]}, "run_times": {"this_property": ["HSE06 single point with band energies (8 atoms, 75 k-points, bands at 6 k-points): 23 s on 32 vCPUs (Intel Xeon).", "HSE06+SOC single point with band energies (8 atoms, 75 k-points, bands at 1 k-point): 5.1 h on 32 vCPUs (Intel Xeon).", "Together these used 162 vCPU-hours."]}}